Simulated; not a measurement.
{"formula": "MoPO4", "space_group": "Cmcm", "property": "relaxed structure and formation energy", "method": {"name": "r²SCAN+U (U = 2.7 eV on Mo)", "program": "our DFT code", "known_error": "On oxides and halides with a U in our tests, it missed measured formation enthalpies by 0.03 eV per atom and volumes by 1% on average. Its competing phases and elements may have used one too. Put on one zero, their energies agreed within 0.13 meV per atom in nine of ten, but about one magnetic run in fifty ended in another state."}, "notes": ["The hull is built from a list of measured and predicted phases of these elements, in the same method. Most of those were relaxed by a learned potential and then loosely by DFT, which in a few left the potential's cell as it was.", "The energies of the metals with a U, and of O₂, F₂ and Cl₂, each have a shift that is fitted to measured formation enthalpies.", "A label such as O1 counts that element's sites, in the structure's order.", "The formation energy is relative to Mo's fitted energy, black P (measured enthalpies usually start from red P or else from white P, which lies higher) and O₂'s fitted energy.", "In r²SCAN+U, our DFT code puts Mo₂O₃, of which our lists have no measured sample, 0.2 eV per Mo below a mixture of Mo and MoO₂, with the metal at its fitted energy. VASP, whose U acts on other orbitals, puts it 0.1 eV above. So the energy of a reaction in which trivalent Mo changes its valence is unsure by a few tenths of an eV per Mo, which can bear on the energy above the hull.", "Its gap is called direct or indirect in the zone of the magnetic cell, which is twice as large as the crystal's primitive cell and folds its bands.", "The gap in r²SCAN+U may be too narrow, but a U on Mo or W can also open a gap in a crystal that is really a metal.", "r²SCAN+U can choose the wrong magnetic order, or give one to a crystal that really has none."], "caution": "Some of these results are doubtful; see the notes after them.", "structure": {"cell": {"a": 5.301, "b": 8.093, "c": 6.625}, "sites": [["Mo", "4a", 0, 0, 0], ["P", "4c", 0, 0.352, 0.25], ["O", "8f", 0, 0.2538, 0.0567], ["O", "8g", 0.2401, 0.4667, 0.25]], "relaxed_in": "r²SCAN+U (U = 2.7 eV on Mo)", "before_relaxation": {"source": "a calculated one from the Alexandria database", "space_group": "Cmcm", "cell": {"a": 5.316, "b": 8.191, "c": 6.856}, "sites": [["Mo", "4a", 0, 0, 0], ["P", "4c", 0, 0.3513, 0.25], ["O", "8f", 0, 0.254, 0.0613], ["O", "8g", 0.2418, 0.4657, 0.25]]}}, "values": {"formation_energy_eV_per_atom": -2.34, "energy_above_hull_meV_per_atom": 0, "band_gap_eV": 3.81, "gap_is_direct": true, "least_direct_gap_eV": 3.81, "density_g_per_cm3": 4.46, "volume_Å3_per_atom": 11.84, "magnetic_order": "antiferromagnetic", "kind_of_order_is_decided_in_this_method": true, "net_moment_μB_per_formula_unit": 0.0, "dimensions_of_bonding": 3, "is_polar": false, "nearest_neighbours_Å": {"P–O": 1.51, "Mo–O": 2.09}, "neighbours": {"Mo": "6 O (2 at 2.09 and 4 at 2.17 Å) [MoO₆ octahedron, angles 79 to 101°]", "P": "4 O (2 at 1.51 and 2 at 1.58 Å)", "O1": "1 P at 1.51 Å and 1 Mo at 2.09 Å (P–O–Mo 132°)", "O2": "1 P at 1.58 Å and 2 Mo at 2.17 Å"}, "shortest_distances_of_other_pairs_Å": {"Mo–Mo": 3.31}, "lowest_mixture_of_other_formulas": [{"formula": "Mo4(P4O13)(PO4)(P2O7)", "space_group": "P-1", "share_of_atoms": 0.833, "formation_energy_eV_per_atom": -2.33, "structure_is_from": "the Materials Project"}, {"formula": "Mo2O3", "space_group": "R-3c", "share_of_atoms": 0.159, "formation_energy_eV_per_atom": -1.926, "structure_is_by_analogy": true}, {"formula": "Mo", "share_of_atoms": 0.008}], "energy_above_that_mixture_meV_per_atom": -93}, "notes_on_the_results": {"notes": ["DFT reaches this structure both by itself and after a learned potential has taken the relaxation's first steps. No distortion of lower symmetry was looked for, except any that an order of spins or orbitals brings, so the crystal may be unstable against one.", "Through its 6 O, Mo shares edges with 2 Mo, and corners with 6 P. Through its 4 O, P shares corners with 6 Mo.", "Learned potentials relaxed some other structures of this formula and put them higher, and DFT didn't calculate them, so one may still be lower.", "The lowest calculated mixture of competing phases rests on the fitted energy of Mo, with which that metal's compounds are usually off by 0.1 eV for each of its atoms, and seldom by over 0.3. Alloys and other metal-rich compounds of Mo are left out in r²SCAN+U, and one of them might lower the mixture.", "Occupations of the d shells' natural orbitals, out of 1 for each spin, with U = 2.7 eV on Mo: Mo, majority 0.98 × 3, 0.27, 0.25 and minority 0.24, 0.21, 0.09 × 2, 0.06.", "A U works against bonds between atoms of Mo or W, and favours moments in their place. In our tests the U stretched the Mo–Mo pairs of four halides 0.6 to 0.7 Å beyond their measured lengths, which r²SCAN alone missed by 0.2 to 0.3. It stretched two other crystals' by 0.2, and left several as they were. In this crystal, atoms of Mo or W have moments, and their polyhedra share edges or faces. Not all such neighbours really bond. But if these do, their moments, their couplings and the gap may be false, and a form with shorter bonds may be more stable. An oxide may also seem much more stable than it is: of 36 with such moments, the U lowered the energy above the hull in 28, and by over 100 meV per atom in 11."]}, "run_times": {"relaxation_and_ground_state": ["The learned potential PET-MAD, first guess at the structure, which DFT may not use (12 atoms): 14 s on 4 vCPUs (Intel Xeon).", "Our DFT code, r²SCAN+U single point, 18 runs: from 7 s (12 atoms, 48 k-points, light settings) to 26 s (12 atoms, 288 k-points, spin-polarised) on 4 vCPUs (AMD EPYC), summing to 4.6 min.", "Our DFT code, r²SCAN+U single point (24 atoms, 144 k-points, spin-polarised): 16 s on 16 vCPUs (AMD EPYC).", "Our DFT code, r²SCAN+U search for the lowest filling of the orbitals (12 atoms, 3×3×3 k-mesh, spin-polarised, light settings): 42 s on 4 vCPUs (AMD EPYC).", "Our DFT code, r²SCAN+U relaxation, 2 runs (spin-polarised): 15 s (24 atoms, 36 k-points, 6 steps) and 25 s (12 atoms, 300 k-points, 11 steps) on 16 vCPUs (AMD EPYC).", "Our DFT code, r²SCAN+U relaxation, 2 runs (12 atoms, spin-polarised): 18 s (60 k-points, 2 steps) and 21 s (48 k-points, 6 steps) on 4 vCPUs (AMD EPYC).", "Our DFT code, r²SCAN+U single point with band energies, 2 runs (24 atoms, 144 k-points, spin-polarised): 15 s (bands at 17 k-points) and 30 s (bands at 93 k-points) on 16 vCPUs (AMD EPYC).", "Together these used 52 vCPU-minutes."]}}